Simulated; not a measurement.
{"formula": "MgCr2Sb2(PO4)4", "space_group": "P-1", "property": "dielectric response", "method": {"name": "r²SCAN+U (U = 1 eV on Cr) finite displacements for the vibrations and the Born charges, by forces and Berry phases, and HSE06 perturbation theory for the electronic permittivity, at 0 K, in its magnetic order", "program": "dft", "known_error": "In our tests of this method on magnetic insulators in which HSE06 gave a value, most of them with a U, the electronic permittivity was typically 5% from the measured one (12 crystals, whose mean errors reached 10%), and the static one typically 7% (15, many measured at room temperature, whose mean errors reached 21%)."}, "notes": ["Perturbation theory here doesn't take r²SCAN with spin, so the electronic permittivity is HSE06's, on the same structure.", "The indices and the reflectance, at normal incidence, hold well below the gap and above the vibrations, and the polarisability is by Clausius and Mossotti's relation. A single permittivity is a mean over directions, and the single index and the reflectance follow from the mean electronic permittivity. The principal indices are listed lowest first, and the birefringence is their spread.", "Tensors have x along a and y in the plane of a and b, and a Born tensor is that of the atom at its site's listed position, with a row for each direction of the field. An element's sites are numbered in the structure's order.", "The listed frequencies are harmonic, at Γ and transverse, with each degenerate set given once. Stability away from Γ wasn't calculated.", "The values leave out spin–orbit coupling.", "The remaining notes are on the crystal's structure and ground state.", "In our tests on oxides, the gap in r²SCAN with a U missed measured ones by 0.5 eV on average, and was about as often too wide as too narrow.", "r²SCAN+U can choose the wrong magnetic order, or give one to a crystal that really has none."], "caution": "The crystal's structure or ground state is in some doubt; see the notes after the results.", "structure": {"cell": {"a": 4.815, "b": 6.451, "c": 11.058, "alpha": 83.92, "beta": 88.45, "gamma": 89.41}, "sites": [["Mg", "1a", 0, 0, 0], ["Cr", "2i", 0.1021, 0.7893, 0.3097], ["Sb", "2i", 0.4928, 0.6674, 0.7808], ["P", "2i", 0.0449, 0.2599, 0.3946], ["P", "2i", 0.4056, 0.1862, 0.8683], ["O", "2i", 0.0876, 0.2291, 0.5284], ["O", "2i", 0.1882, 0.463, 0.3314], ["O", "2i", 0.204, 0.0981, 0.3222], ["O", "2i", 0.2681, 0.738, 0.6319], ["O", "2i", 0.2663, -0.0208, 0.843], ["O", "2i", 0.2802, 0.2349, -0.0101], ["O", "2i", 0.322, 0.3544, 0.7639], ["O", "2i", 0.2727, 0.8257, 0.1344]], "relaxed_in": "r²SCAN+U (U = 1 eV on Cr)", "starting_structure": "a calculated one from the Materials Project"}, "values": {"static_permittivity": 12.1, "electronic_permittivity": 3.0, "ionic_permittivity": 9.11, "refractive_index": 1.73, "principal_refractive_indices": [1.679, 1.737, 1.777], "birefringence": 0.098, "reflectance_below_the_gap": 0.072, "electronic_polarisability_Å3_per_formula_unit": 32.6, "static_permittivity_tensor": [[8.41, 0.57, 0.21], [0.57, 21.6, 1.73], [0.21, 1.73, 6.36]], "electronic_permittivity_tensor": [[2.95, 0.05, -0.1], [0.05, 3.14, 0], [-0.1, 0, 2.9]], "born_charges_e": [{"site": "Mg", "mean": 2.17, "tensor": [[2.57, 0.11, -0.15], [0.01, 1.62, -0.2], [-0.13, -0.39, 2.32]]}, {"site": "Cr", "mean": 2.37, "tensor": [[1.94, 0.03, -0.24], [0.07, 2.7, 0.04], [-0.32, 0.01, 2.47]]}, {"site": "Sb", "mean": 3.95, "tensor": [[3.6, 0.08, -0.03], [0.17, 5.01, 0.52], [-0.27, 0.32, 3.25]]}, {"site": "P1", "mean": 3.62, "tensor": [[4.24, 0.14, -0.72], [-0.11, 2.59, 0.02], [0.44, -0.14, 4.03]]}, {"site": "P2", "mean": 3.48, "tensor": [[2.97, 0.09, -0.31], [0.18, 4.02, -0.96], [-0.41, -0.04, 3.44]]}, {"site": "O1", "mean": -1.69, "tensor": [[-1.11, -0.03, 0.4], [0.01, -0.94, 0], [0.05, 0.05, -3.02]]}, {"site": "O2", "mean": -1.83, "tensor": [[-1.91, -0.09, 1.03], [0.17, -2.1, -0.05], [0.69, 0.22, -1.49]]}, {"site": "O3", "mean": -1.86, "tensor": [[-1.79, -0.08, 0.88], [-0.35, -2.36, 0.08], [0.55, -0.13, -1.42]]}, {"site": "O4", "mean": -1.79, "tensor": [[-2.91, 0.11, -1.1], [0.15, -0.83, 0.1], [-1.08, 0.11, -1.64]]}, {"site": "O5", "mean": -2.01, "tensor": [[-1.45, 0.04, 0.03], [-0.01, -3.2, -0.34], [0.06, -0.56, -1.38]]}, {"site": "O6", "mean": -1.69, "tensor": [[-1.25, -0.09, 0.2], [-0.14, -1.42, -0.23], [0.33, -0.3, -2.41]]}, {"site": "O7", "mean": -1.96, "tensor": [[-1.43, -0.43, -0.36], [-0.34, -3.11, 0.67], [-0.25, 0.47, -1.35]]}, {"site": "O8", "mean": -1.67, "tensor": [[-2.19, 0.18, 0.28], [0.19, -1.18, 0.26], [0.27, 0.19, -1.65]]}], "infrared_active_frequencies_cm-1": [97, 104, 120, 127, 138, 149, 169, 194, 199, 210, 232, 245, 261, 295, 305, 334, 355, 377, 406, 454, 489, 509, 529, 538, 571, 578, 609, 647, 904, 921, 959, 963, 992, 1010, 1104, 1249], "permittivity_that_each_adds": [3.46, 0.84, 0.57, 0.38, 0.31, 0.09, 0.59, 0.22, 0.43, 0.1, 0.19, 0.16, 0.04, 0.25, 0.1, 0.02, 0.04, 0.16, 0.0, 0.18, 0.06, 0.02, 0.1, 0.04, 0.01, 0.06, 0.06, 0.07, 0.11, 0.02, 0.09, 0.03, 0.16, 0.02, 0.11, 0.04], "other_optical_frequencies_cm-1": [53, 61, 85, 108, 125, 132, 144, 162, 176, 187, 215, 222, 229, 243, 301, 318, 337, 348, 359, 400, 472, 493, 532, 553, 570, 592, 619, 662, 911, 921, 961, 969, 992, 1005, 1088, 1189], "highest_polar_longitudinal_frequency_cm-1": 1287}, "ground_state": {"method": "r²SCAN+U", "program": "dft", "energy_above_hull_meV_per_atom": 123, "magnetic_order": "ferromagnetic", "kind_of_order_is_decided_in_this_method": false}, "notes_on_the_results": {"notes": ["Of the 9.11 that the ions add to the mean permittivity, 3.46 comes from the vibration at 97 cm⁻¹ (kinetic energy 60% Sb and 25% O) and 0.84 from that at 104 cm⁻¹ (43% O, 19% Sb, 17% P and 15% Cr). The polar vibrations' mean frequency, weighted by what each adds and taken over inverse squares, is 125 cm⁻¹.", "The lowest optical vibration's kinetic energy is 49% Sb, 34% O and 14% P, and the highest one's 61% O and 39% P.", "The structure's symmetry forbids piezoelectricity.", "For comparison, the crystal was relaxed again and calculated wholly in PBEsol, with a U of 2.8 eV on Cr. Its volume there is 0.1% smaller. Its gap on the k-mesh is then 2.44 eV. That gives a mean electronic permittivity of 3.37 and a static one of 12.1, with the lowest vibration at 52 cm⁻¹. That relaxation, and any run in PBEsol with phonons or Berry phases, count in this record's times, but not in its values.", "The remaining notes are on the crystal's structure and ground state.", "The magnetic order is undecided, since the lowest states are too close to rank with confidence."]}, "run_times": {"this_property": ["r²SCAN+U finite-difference Γ-point phonons with their ground state (25 atoms, 48 k-points, spin-polarised): 23 min on 16 vCPUs (Intel Xeon).", "r²SCAN+U single point with Berry-phase polarisation, 76 runs (25 atoms, 90 k-points, spin-polarised): 20 s to 2.3 min each on 16 vCPUs, summing to 72 min.", "HSE06 single point (25 atoms, 18 k-points, spin-polarised): 5.3 min on 16 vCPUs (Intel Xeon).", "HSE06 DFPT permittivity and Born charges with their ground state (25 atoms, 18 k-points, further k-points of its own for the field's response, spin-polarised): 9.1 min on 32 vCPUs (Intel Xeon).", "PBEsol+U single point, 3 runs (25 atoms, spin-polarised): from 10 s (30 k-points) to 33 s (120 k-points) on 16 vCPUs (Intel Xeon), summing to 58 s.", "PBEsol+U search for the lowest filling of the orbitals (25 atoms, 8 k-points, spin-polarised, light settings): 46 s on 4 vCPUs (Intel Xeon).", "PBEsol+U relaxation (25 atoms, 30 k-points, spin-polarised, 9 steps): 20 s on 16 vCPUs (Intel Xeon).", "PBEsol+U single point with band energies, 3 runs (25 atoms, 120 k-points, spin-polarised): from 35 s (bands at 30 k-points) to 42 s (bands at 48 k-points) on 16 vCPUs, summing to 1.9 min.", "PBEsol+U DFPT Γ-point phonons, permittivity and Born charges with their ground state (25 atoms, 48 k-points, further k-points of its own for the field's response, spin-polarised): 6.5 min on 16 vCPUs (Intel Xeon).", "Together these used 34 vCPU-hours."]}}